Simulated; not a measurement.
{"series": "surface segregation, as the face changes (dopant: Y; its sublattice: cation sites; crystal: AlN; cover: H)", "what_changes": "the face", "about": "These values are gathered from the members' own records, and the series may have further members that aren't given here. A pair of members is compared in the methods that have both. The methods disagree on it if two put it in opposite orders, each by more than any stated margin, and it's otherwise too close to tell if one is within that margin. Signs are counted likewise. A percentage is null where the mean size is within the margin. Agreement between methods doesn't show that they're right.", "quantities": [{"quantity": "the segregation energy from a deep layer to the lowest site in the outermost layer of the atoms that it replaces, with any cover left in place, in eV", "methods_and_checks": ["Plane-wave PAW DFT on slabs in VASP 6.6.1, with no zero-point terms. The structures were relaxed with r²SCAN+rVV10, and any other method is a single point on those. This sort of step missed our check against measurements. Against 6 measured segregation enthalpies on Si(001) and Ge(001), r²SCAN+rVV10 was off by 0.29 eV on average (53% of their mean size), and too low in 4. On the same structures the error was 0.30 eV (53%) in HSE06-D3(BJ), 0.26 eV (47%) in rev-vdW-DF2, 0.28 eV (51%) in RPBE. Of 9 differences over 0.3 eV between those cases, r²SCAN+rVV10 had the right sign in 8, and was off by 0.39 eV (72%) on average. The references are all one laboratory's, from growth that may not have reached equilibrium, and no compound was checked. These checks, and any counts of repeated searches, are from calculations in our DFT code, another code. On our DFT code's structures for 81 cases, VASP's barriers and energies differed from that code's by a mean 0.016 eV in r²SCAN+rVV10 (1.4% of their mean size), by 0.009 eV or less in HSE06-D3(BJ) and RPBE (under 1%), and by 0.031 eV in rev-vdW-DF2 (3%). In the 38 quickest of 64 cases that were repeated whole, r²SCAN+rVV10's values differed by a median 0.013 eV (1%). But three of those searches ended with another path or site, and had values up to fourfold, or 1.5 eV, apart. RPBE has no dispersion term, so can put a state that dispersion binds, as it does a large adsorbed molecule, far too high. The methods' agreement is therefore also counted without it. "], "members": [{"member": "(000-1), with one top atom in four uncovered", "note": "Its own record lists a doubt.", "r²SCAN+rVV10": -0.28, "HSE06-D3(BJ)": -0.2, "rev-vdW-DF2": -0.23, "RPBE": -0.31}, {"member": "(0001), with one top atom in four uncovered", "note": "Its own record lists a doubt.", "HSE06-D3(BJ)": -2.6, "rev-vdW-DF2": -2.55, "RPBE": -2.59}, {"member": "(0001)-2×2 with N adatoms", "r²SCAN+rVV10": -2.31, "HSE06-D3(BJ)": -2.2, "rev-vdW-DF2": -2.09, "RPBE": -2.13}]}, {"quantity": "the segregation energy from a deep layer to the lowest site in the second outermost layer of the atoms that it replaces, with any cover left in place, in eV", "methods_and_checks": ["Plane-wave PAW DFT on slabs in VASP 6.6.1, with no zero-point terms. The structures were relaxed with r²SCAN+rVV10, and any other method is a single point on those. This sort of step missed our check against measurements. Against 6 measured segregation enthalpies on Si(001) and Ge(001), r²SCAN+rVV10 was off by 0.29 eV on average (53% of their mean size), and too low in 4. On the same structures the error was 0.30 eV (53%) in HSE06-D3(BJ), 0.26 eV (47%) in rev-vdW-DF2, 0.28 eV (51%) in RPBE. Of 9 differences over 0.3 eV between those cases, r²SCAN+rVV10 had the right sign in 8, and was off by 0.39 eV (72%) on average. The references are all one laboratory's, from growth that may not have reached equilibrium, and no compound was checked. These checks, and any counts of repeated searches, are from calculations in our DFT code, another code. On our DFT code's structures for 81 cases, VASP's barriers and energies differed from that code's by a mean 0.016 eV in r²SCAN+rVV10 (1.4% of their mean size), by 0.009 eV or less in HSE06-D3(BJ) and RPBE (under 1%), and by 0.031 eV in rev-vdW-DF2 (3%). In the 38 quickest of 64 cases that were repeated whole, r²SCAN+rVV10's values differed by a median 0.013 eV (1%). But three of those searches ended with another path or site, and had values up to fourfold, or 1.5 eV, apart. RPBE has no dispersion term, so can put a state that dispersion binds, as it does a large adsorbed molecule, far too high. The methods' agreement is therefore also counted without it. "], "members": [{"member": "(000-1), with one top atom in four uncovered", "note": "Its own record lists a doubt.", "r²SCAN+rVV10": -0.35, "HSE06-D3(BJ)": -0.31, "rev-vdW-DF2": -0.33, "RPBE": -0.3}, {"member": "(0001), with one top atom in four uncovered", "note": "Its own record lists a doubt.", "r²SCAN+rVV10": 0.09, "HSE06-D3(BJ)": 0.18, "rev-vdW-DF2": 0.05, "RPBE": 0.03}, {"member": "(0001)-2×2 with N adatoms", "r²SCAN+rVV10": -1.85, "HSE06-D3(BJ)": -1.72, "rev-vdW-DF2": -1.76, "RPBE": -1.85}], "agreement": {"margin": 0.03, "all methods but RPBE": {"on_each_member's_sign": {"agree": 3, "disagree": 0}, "on_each_pair's_order": {"agree": 3, "disagree": 0}}, "all methods": {"on_each_member's_sign": {"agree": 2, "disagree": 0, "too_close_to_tell": 1}, "on_each_pair's_order": {"agree": 3, "disagree": 0}}, "HSE06-D3(BJ) against r²SCAN+rVV10": {"on_each_member's_sign": {"agree": 3, "disagree": 0}, "on_each_pair's_order": {"agree": 3, "disagree": 0}, "mean_difference": 0.0867, "mean_absolute_difference_as_percent_of_the_mean_size": 11.4, "mean_absolute_difference_in_changes_between_members_as_percent_of_their_mean_size": 4.6}, "rev-vdW-DF2 against r²SCAN+rVV10": {"on_each_member's_sign": {"agree": 3, "disagree": 0}, "on_each_pair's_order": {"agree": 3, "disagree": 0}, "mean_difference": 0.0233, "mean_absolute_difference_as_percent_of_the_mean_size": 6.6, "mean_absolute_difference_in_changes_between_members_as_percent_of_their_mean_size": 6.7}, "RPBE against r²SCAN+rVV10": {"on_each_member's_sign": {"agree": 2, "disagree": 0, "too_close_to_tell": 1}, "on_each_pair's_order": {"agree": 3, "disagree": 0}, "mean_difference": -0.00333, "mean_absolute_difference_as_percent_of_the_mean_size": 4.8, "mean_absolute_difference_in_changes_between_members_as_percent_of_their_mean_size": 5.7}}}]}